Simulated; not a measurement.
{"formula": "CsLaIn2Br6", "space_group": "R3", "property": "effective masses", "method": {"name": "r²SCAN+rVV10 without spin–orbit coupling or phonons, as the bare bands' conductivity masses, averaged over each edge's carriers at 300 K", "program": "The DFT code and BoltzTraP2 26.3.1"}, "notes": ["A carrier's mass is the harmonic mean over directions.", "The distance to the next band is the least at one k-point, among the states within 0.1 eV of the edge.", "A density-of-states mass gives the effective density of states at 300 K, and can lie under the conductivity mass where a band isn't parabolic.", "Spin–orbit coupling on its heavy atoms can change the masses markedly.", "Coordinates of k are in the reciprocal axes of the conventional cell.", "The remaining notes are on the crystal's structure and ground state.", "The gap of a halide in r²SCAN+rVV10 is typically 25 to 35% too narrow, by our tests."], "caution": "Some of these results are doubtful; see the notes after them.", "values": {"electron_mass_mₑ": 33, "electron_masses_by_direction_mₑ": {"in the ab plane": 30, "along c": 40}, "electron_density_of_states_mass_mₑ": 21, "effective_density_of_conduction_states_at_300_K_per_cm3": 2.5e+21, "conduction_bottom_at": "near k = (0.52, −0.37, 0.94)", "distance_to_the_next_conduction_band_eV": 0.03, "hole_mass_mₑ": 2.9, "hole_masses_by_direction_mₑ": {"in the ab plane": 2.2, "along c": 8.5}, "hole_density_of_states_mass_mₑ": 2.6, "effective_density_of_valence_states_at_300_K_per_cm3": 1e+20, "valence_top_at": "Γ", "distance_to_the_next_valence_band_eV": 0.47}, "structure": {"cell": {"a": 8.462, "c": 18.9}, "sites": [["Cs", "3a", 0, 0, 0], ["La", "3a", 0, 0, 0.4569], ["In", "3a", 0, 0, 0.2345], ["In", "3a", 0, 0, 0.7584], ["Br", "9b", 0.0603, 0.3316, 0.5297], ["Br", "9b", 0.0441, 0.7657, 0.3506]], "relaxed_in": "r²SCAN+rVV10", "starting_structure": "a calculated one from the Alexandria database"}, "ground_state": {"method": "r²SCAN+rVV10", "program": "dft", "energy_above_hull_meV_per_atom": 86, "magnetic_order": "none"}, "notes_on_the_results": {"notes": ["With spin–orbit coupling the valence top is at a point near k = (0, 0, 0.25), so the holes' masses may differ from these.", "The remaining notes are on the crystal's structure and ground state.", "The crystal's relaxation moved far from the starting structure."], "on_the_method": {"known_error": "We have no test on bands as narrow as its electrons', whose masses depend strongly on the functional, and whose real carriers often hop as small polarons, while in our tests the holes' masses of nine semiconductors were 13% off HSE06's."}}, "run_times": {"this_property": ["r²SCAN+rVV10 single point with band energies, 3 runs (10 atoms, 3×3×3 k-mesh): from 11 s (bands at 1 k-point) to 22 s (bands at 30 k-points) on 4 vCPUs (Intel Xeon), summing to 45 s.", "r²SCAN+rVV10 single point with band energies, 3 runs (10 atoms, 3×3×3 k-mesh): from 10 s (bands at 131 k-points) to 33 s (bands at 320 k-points) on 16 vCPUs, summing to 58 s.", "BoltzTraP2, band interpolation and Boltzmann transport (10 atoms, 11 bands, 124 irreducible k-points): 4 s on 4 vCPUs (AMD EPYC).", "Together these used 19 vCPU-minutes."]}}